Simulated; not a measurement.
{"formula": "TiTaVRh", "space_group": "P4mm", "property": "plasma frequency and Fermi velocity", "method": {"name": "r²SCAN", "program": "The DFT code and BoltzTraP2 26.3.1", "known_error": "In our tests on 28 metals, its plasma frequencies missed the measured ones by 13% in the median and were mostly too high, most of all in the magnets Fe and FeSn, at 1.7 and 2.6 times the measured."}, "notes": ["BoltzTraP2 interpolated the bands from 396 irreducible k-points. The sums over the Fermi surface are at 300 K, without spin–orbit coupling. The plasma frequency is Drude's, unscreened. All electrons are taken to have one mean free path λ, which isn't calculated. Correlations that make electrons heavier are left out.", "These are the figures of the magnetic order that is given, and can change much with that order."], "caution": "The crystal's structure or ground state is in some doubt; see the notes after the results.", "structure": {"cell": {"a": 3.107, "c": 6.335}, "sites": [["Ti", "1a", 0, 0, 0], ["Ta", "1a", 0, 0, 0.4918], ["V", "1b", 0.5, 0.5, 0.2434], ["Rh", "1b", 0.5, 0.5, 0.7491]], "relaxed_in": "r²SCAN", "starting_structure": "a calculated one from the Alexandria database"}, "values": {"plasma_frequency_eV": 3.36, "rms_fermi_velocity_1e5_m_per_s": 3.65, "resistivity_times_mean_free_path_1e-16_ohm_m2": 17.0, "lowest_plasma_frequency_eV": 2.11, "highest_plasma_frequency_eV": 3.83, "resistivity_times_mean_free_path_along_best_axis_1e-16_ohm_m2": 13.2, "resistivity_times_mean_free_path_along_worst_axis_1e-16_ohm_m2": 40.7}, "ground_state": {"method": "r²SCAN", "program": "dft", "energy_above_hull_meV_per_atom": 51, "magnetic_order": "antiferromagnetic", "kind_of_order_is_decided_in_this_method": false}, "notes_on_the_results": {"notes": ["The plasma frequency is 3.83 eV in the ab plane and 2.11 along c, with a root mean square of 3.36. On their own k-mesh, these sums have 0.49 states per eV and atom at the Fermi level.", "The resistivity times λ is 13.2 × 10⁻¹⁶ Ω m² in the ab plane and 40.7 along c, with a harmonic mean of 17.0.", "The remaining notes are on the crystal's structure and ground state.", "The magnetic order is undecided, since the lowest states are too close to rank with confidence. Only some starts reach its moments, and DFT often gives such a metal moments that the real one lacks, so this one's may not be real."]}, "run_times": {"this_property": ["r²SCAN single point with band energies, 5 runs (8 atoms, 1,734 k-points, spin-polarised): from 23 s (bands at 77 k-points) to 50 s (bands at 320 k-points) on 16 vCPUs (AMD EPYC), summing to 3.2 min.", "BoltzTraP2, band interpolation and Boltzmann transport, 3 runs (8 atoms): from 9 s (18 bands, 77 irreducible k-points) to 10 s (20 bands, 396 irreducible k-points) on 4 vCPUs (AMD EPYC), summing to 28 s.", "Together these used 53 vCPU-minutes."]}}